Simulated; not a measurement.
{"formula": "Fr3SbH2", "space_group": "P-1", "property": "electric field gradients and quadrupole couplings", "method": {"name": "r²SCAN+rVV10", "program": "dft", "known_error": "In our tests on 74 crystals, 83 quadrupole couplings of various elements lay typically 10% from the measured ones, and within 25% four times in five, though small ones can be far off."}, "notes": ["The gradients are for atoms at rest. Vzz is the tensor's principal value of largest size. A coupling is the size of eQVzz/h, for the isotope's tabulated quadrupole moment Q (Stone, IAEA, INDC(NDS)-0833, 2021). A site's number counts its element's sites in the structure's order.", "Spin–orbit coupling is left out, which can move the gradients at and beside Sb. In our tests it moved some heavy elements' by next to nothing, and Bi's in Bi₂Se₃ by over half.", "We haven't compared a gradient at Fr1, Fr2 and Fr3 with measurement, so the known error doesn't cover it.", "Our tests had no ²H.", "The remaining notes are on the crystal's structure and ground state.", "Nearly all the compounds of Fr from which the hull is built are copies of like elements' compounds, so a missing competing phase is likelier than usual.", "The gap in r²SCAN+rVV10 is typically 20 to 30% too narrow, by our tests."], "caution": "Some of these results are doubtful; see the notes after them.", "values": {"sites": {"Fr1": {"Vzz_1e21_V_per_m2": 7.55, "asymmetry": 0.99}, "Fr2": {"Vzz_1e21_V_per_m2": -12.2, "asymmetry": 0.59}, "Fr3": {"Vzz_1e21_V_per_m2": 8.85, "asymmetry": 0.07}, "Sb": {"Vzz_1e21_V_per_m2": 41.9, "asymmetry": 0.07, "Vzz_axis": "along a (towards a neighbouring H)", "isotope": "121Sb", "quadrupole_coupling_size_MHz": 551, "highest_NQR_line_MHz": 165}, "H1": {"Vzz_1e21_V_per_m2": 0.024, "asymmetry": 0.71, "isotope": "2H", "quadrupole_coupling_size_MHz": 0.0017, "highest_NQR_line_MHz": 0.0015}, "H2": {"Vzz_1e21_V_per_m2": 1.03, "asymmetry": 0.01, "isotope": "2H", "quadrupole_coupling_size_MHz": 0.071, "highest_NQR_line_MHz": 0.054}}}, "structure": {"cell": {"a": 5.199, "b": 6.185, "c": 14.52, "alpha": 93.75, "beta": 90.36, "gamma": 90.01}, "sites": [["Fr", "2i", 0.2513, 0.2644, 0.0923], ["Fr", "2i", 0.2519, 0.69, 0.6532], ["Fr", "2i", 0.2498, 0.7994, 0.387], ["Sb", "2i", 0.244, 0.2205, 0.8203], ["H", "2i", 0.2498, 0.2847, 0.4661], ["H", "2i", 0.4211, 0.7766, 0.1746]], "relaxed_in": "r²SCAN+rVV10", "starting_structure": "a guess, made by putting other elements into another crystal's structure, with its cell estimated from like compounds, by learned potentials and a fit to DFT's volumes"}, "ground_state": {"method": "r²SCAN+rVV10", "program": "dft", "energy_above_hull_meV_per_atom": 7, "magnetic_order": "none"}, "notes_on_the_results": {"notes": ["By Löwdin's projections, Sb's p orbital along the axis of Vzz holds 0.94 electrons, and the two across it 1.69 each on average. These counts move charge from anions to cations, so they compare only between sites with like neighbours, and to about 0.03 electron. In our tests such counts followed large changes of a gradient, but not always those of about 10%.", "Where the asymmetry is near 1, Vzz's sign and axis say little."]}, "run_times": {"this_property": ["r²SCAN+rVV10 single point with electric field gradients (12 atoms, 96 k-points): 23 s on 16 vCPUs (Intel Xeon).", "r²SCAN+rVV10 single point (12 atoms, 96 k-points): 71 s on 16 vCPUs (Intel Xeon).", "Together these used 25 vCPU-minutes."]}}